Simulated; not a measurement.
{"property": "hyperfine couplings of a paramagnetic defect, as ESR and ENDOR would see them", "host": "bixbyite In₂O₃", "formula": "In2O3", "defect": "a vacancy of In", "symbol": "v_In", "charge": -2, "spin_S": "1/2", "lies_on": "site 2 of In's 2 kinds (6 O at a mean 2.19 Å in the crystal)", "method": "Every coupling is calculated by DFT, and not measured, in the plane-wave PAW program VASP 6.6.1 (a patched build), with the tensors as in Szász, Hornos, Marsman and Gali (Phys. Rev. B 88, 075202). Each is under its method's name: the screened hybrid HSE06; DD-PBE0, an unscreened hybrid with a share of 1/ε∞ = 0.232 of exact exchange (with ε∞ from r²SCAN in our DFT code); the meta-GGA r²SCAN; or the GGA PBEsol. With less exact exchange a trapped carrier tends to spread further. The cell has 160 sites, on r²SCAN's lattice from our DFT code, with the Γ point alone, a cutoff of 400 eV and the PAW files In_d and O. The starting structure and the spin came from an earlier search over sites, shapes and spins, in r²SCAN and HSE06 in our DFT code. HSE06 relaxed it at that spin, aiming at forces under 0.05 eV/Å. Each method was then made self-consistent at that one structure and spin, from HSE06's orbitals. The contact term includes VASP's perturbative term for the core's polarisation at O, which VASP finds with a GGA's potential in every method. It leaves out the frozen core's polarisation at In. The calculation is scalar-relativistic, with no spin–orbit coupling, and so has no g shift and no orbital term. It has no vibrations either. Nuclear spins, moments and abundances are from EasySpin's table, after Stone (IAEA INDC(NDS)-0658 and 0650).", "lab_check": "For nuclei other than transition-metal guests' own, the method passed its check against 73 measured couplings of 45 centres: HSE06's median error in a coupling's size was 7%, with 65 within 30%. DD-PBE0's was 7%, r²SCAN's 10% and PBEsol's 19%. HSE06's median error in 16 measured quadrupole couplings' sizes was 8%, and 58 of 71 centres had the point group of their source's model. Signs weren't checked, and many of the measured values were read from abstracts or from others' tables. Another 8 measured centres have no finished calculation.", "known_error": "In tests in HSE06 on a few centres, the largest coupling of the atom with the most spin changed by up to 7% in a cell twice as large (5 centres, in SiC, AlN, Si₃N₄ and HfO₂), by up to 3% with a higher cutoff and finer grids (9 centres), and by under 1% when relaxed further (10). In the first two of those tests, weaker couplings changed by up to 11% and 6%. All of those were at the Γ point. For five more centres in smaller cells of InGaZnO₄, In₂O₃ and ZnO, three of them at a mean-value point, the higher cutoff and finer grids changed none by over 4%. In narrower gaps the spin reaches further, and the errors are larger: for Se⁺ in Si, in PBEsol, 512 sites on a mesh changed the nearest Si's coupling by about 20%, and a weaker one by over a factor of two. Each PAW file was tested on a few small radicals or free ions, against all-electron X2C in PySCF in the same functional, with the coupling's operator by our own code. Each isotope below has VASP's error in a for the worst test with s-like spin, and for the worst with pure p or d spin, whose a comes from polarisation alone, where there was such a test. Those errors are percentages of the all-electron HSE06 value, and a positive one lies on the side away from zero. With p or d spin, much of r²SCAN's and PBEsol's difference from HSE06 in a is this error in the core's treatment, so b and the atoms' spins compare the functionals more fairly. The field gradients weren't tested in that way. Quadrupole couplings of B, Zn, Ga, Ge and In may be somewhat off. Searching 61 defects again, with three times the random moves, found a lower state at 7 of their 183 stable charges (4%).", "definitions": "Couplings are for H = S·A·I, with the state's whole spin S, and include the sign of the isotope's magnetic moment. The isotropic part a is the contact term. The axial part b is half of the dipolar principal value of largest size, so an axial tensor has a + 2b along its axis and a − b across it. At g = 2, 28.0 MHz splits a line by 1 mT. Vzz is the electric field gradient's principal value of largest size, and η is |Vxx − Vyy|/|Vzz|. In the methods other than HSE06, b and Vzz are from the principal values whose axes lie nearest to HSE06's. An atom's spin is the net spin, in electrons, of all the space that is nearer to it than to any other atom, so a vacancy's is shared among its neighbours. The parts by angular momentum are those within its PAW sphere, which misses much of a diffuse orbital and can take in some of a neighbour's. Places are in Å from the defect's middle. They and the axes are in the Cartesian frame of the primitive cell below. A small v is a vacancy.", "notes": ["In the search this charge was never the lowest, at any Fermi level in the gap, so it would be seen only out of equilibrium, as after light or irradiation."], "structure_in_HSE06": {"in_words": "A 6-fold site of In is empty.", "atoms_as_element_x_y_z_spin": ["O 0.99 -1.14 -1.62 0.86", "O -1.01 1.15 -1.65 0.04", "O 1.50 1.75 0.94 0.00", "O 1.60 -1.35 1.34 0.00", "O -1.48 -1.77 0.94 0.00", "O -1.61 1.35 1.38 0.00"]}, "spin_on_all_atoms_by_element": {"HSE06": {"In": -0.02, "O": 1.02}, "DD-PBE0": {"In": -0.02, "O": 1.02}, "r²SCAN": {"In": -0.03, "O": 1.03}, "PBEsol": {"In": -0.02, "O": 1.02}}, "isotopes": {"¹⁷O": {"I": "5/2", "γ/2π_MHz/T": -5.774, "Q_barn": -0.0256, "natural_abundance_percent": 0.038, "tests_on_radicals": {"with s-like spin": {"all_electron_a_in_HSE06_MHz": -275, "VASP's_error_percent": {"HSE06": 3, "r²SCAN": 15, "PBEsol": 6}}, "with pure p spin": {"all_electron_a_in_HSE06_MHz": -58.8, "VASP's_error_percent": {"HSE06": 5, "r²SCAN": 69, "PBEsol": 19}}, "VASP's_error_in_b_in_HSE06_percent": 2}}, "¹¹⁵In": {"I": "9/2", "γ/2π_MHz/T": 9.386, "Q_barn": 0.77, "natural_abundance_percent": 95.71, "tests_on_radicals": {"with s-like spin": {"all_electron_a_in_HSE06_MHz": 3007, "VASP's_error_percent": {"HSE06": -3, "r²SCAN": 0, "PBEsol": 1}}, "with pure p spin": {"all_electron_a_in_HSE06_MHz": -489, "VASP's_error_percent": {"HSE06": -3, "r²SCAN": 2, "PBEsol": -2}}, "VASP's_error_in_b_in_HSE06_percent": 0}}}, "about_the_shells": "No symmetry was imposed on the runs. The approximate point group has those of the crystal's operations that keep the nearby atoms within 0.07 Å (0.2 Å in a flexible network, if its bonds match), and the main spins and their couplings within 15%, in HSE06 or on a mesh if one was run. Spins and tensors are averaged over it, since the supercell and its k-point often have less symmetry than the defect. Where they split like nuclei by more than that, the group found is too low. A shell is the nuclei of one element that lie about as far from the defect's middle and whose principal values match within about 5% of the largest, by symmetry or by chance. Its values are their mean, and its place, neighbours and axis are those of one of them. Only the defect's own atoms, those with the most spin and the most strongly coupled are given, and none that lies nearly as close to the defect's image in the next cell. The values are for one frozen structure, whose spin can be gathered on fewer atoms than ESR finds. A real centre that hops or tunnels between like distortions shows their average, and one on another of the host's sites may differ.", "approximate_point_group": "C1", "shells": [{"nucleus": "¹⁷O", "count": 1, "role": "the one with the most spin in HSE06", "place_Å": "0.99 -1.14 -1.62", "neighbours": "3 In at 2.20 to 2.28 Å", "spin_on_each_atom": {"HSE06": 0.858, "DD-PBE0": 0.851, "r²SCAN": 0.741, "PBEsol": 0.562}, "spin_in_its_sphere_in_HSE06": {"s": 0.013, "p": 0.687}, "isotropic_a_MHz": {"HSE06": -50.2, "DD-PBE0": -48.4, "r²SCAN": -89.7, "PBEsol": -24.1}, "core's_part_of_a_in_HSE06_MHz": 109, "axial_b_MHz": {"HSE06": -125, "DD-PBE0": -124, "r²SCAN": -110, "PBEsol": -80.8}, "principal_values_in_HSE06_MHz": [-300, 75.4, 74.5], "axis_of_b_in_HSE06": "-0.58 0.67 0.46", "quadrupole_coupling_eQVzz/h_MHz": {"HSE06": -14.0, "DD-PBE0": -13.9, "r²SCAN": -11.5, "PBEsol": -7.34}, "η_in_HSE06": 0.12}, {"nucleus": "¹¹⁵In", "count": 1, "place_Å": "-0.04 -2.57 -2.93", "from_the_nearest_atom_with_the_most_spin_Å": 2.2, "neighbours": "6 O at 2.15 to 2.20 Å", "spin_on_each_atom": {"HSE06": -0.006, "DD-PBE0": -0.006, "r²SCAN": -0.006, "PBEsol": -0.004}, "spin_in_its_sphere_in_HSE06": {"s": -0.006, "p": -0.006, "d": 0.003}, "isotropic_a_MHz": {"HSE06": -162, "DD-PBE0": -160, "r²SCAN": -171, "PBEsol": -146}, "axial_b_MHz": {"HSE06": -0.71, "DD-PBE0": -0.72, "r²SCAN": -0.56, "PBEsol": -0.81}, "principal_values_in_HSE06_MHz": [-163, -162, -161], "quadrupole_coupling_eQVzz/h_MHz": {"HSE06": 171, "DD-PBE0": 171, "r²SCAN": 160, "PBEsol": 164}, "η_in_HSE06": 0.11}, {"nucleus": "¹¹⁵In", "count": 1, "place_Å": "2.59 -0.30 -2.93", "from_the_nearest_atom_with_the_most_spin_Å": 2.23, "neighbours": "6 O at 2.11 to 2.24 Å", "spin_on_each_atom": {"HSE06": -0.006, "DD-PBE0": -0.006, "r²SCAN": -0.006, "PBEsol": -0.004}, "spin_in_its_sphere_in_HSE06": {"s": -0.006, "p": -0.005, "d": 0.002}, "isotropic_a_MHz": {"HSE06": -142, "DD-PBE0": -140, "r²SCAN": -148, "PBEsol": -124}, "axial_b_MHz": {"HSE06": 0.58, "DD-PBE0": 0.6, "r²SCAN": 1.01, "PBEsol": 0.72}, "principal_values_in_HSE06_MHz": [-143, -142, -141], "axis_of_b_in_HSE06": "0.79 0.10 0.60", "quadrupole_coupling_eQVzz/h_MHz": {"HSE06": 162, "DD-PBE0": 161, "r²SCAN": 142, "PBEsol": 126}, "η_in_HSE06": 0.5}, {"nucleus": "¹¹⁵In", "count": 1, "place_Å": "2.20 -2.52 -0.27", "from_the_nearest_atom_with_the_most_spin_Å": 2.28, "neighbours": "6 O at 2.07 to 2.28 Å", "spin_on_each_atom": {"HSE06": -0.006, "DD-PBE0": -0.006, "r²SCAN": -0.006, "PBEsol": -0.005}, "spin_in_its_sphere_in_HSE06": {"s": -0.005, "p": -0.005, "d": 0.001}, "isotropic_a_MHz": {"HSE06": -117, "DD-PBE0": -116, "r²SCAN": -120, "PBEsol": -110}, "axial_b_MHz": {"HSE06": -1.33, "DD-PBE0": -1.35, "r²SCAN": -1.53, "PBEsol": -1.08}, "principal_values_in_HSE06_MHz": [-120, -117, -115], "axis_of_b_in_HSE06": "0.18 0.07 0.98", "quadrupole_coupling_eQVzz/h_MHz": {"HSE06": -123, "DD-PBE0": -123, "r²SCAN": -113, "PBEsol": -108}, "η_in_HSE06": 0.41}, {"nucleus": "¹⁷O", "count": 1, "place_Å": "-1.01 1.15 -1.65", "from_the_nearest_atom_with_the_most_spin_Å": 3.04, "neighbours": "3 In at 2.09 to 2.15 Å", "spin_on_each_atom": {"HSE06": 0.042, "DD-PBE0": 0.045, "r²SCAN": 0.103, "PBEsol": 0.147}, "spin_in_its_sphere_in_HSE06": {"s": 0.002, "p": 0.039}, "isotropic_a_MHz": {"HSE06": -9.96, "DD-PBE0": -10.0, "r²SCAN": -19.4, "PBEsol": -12.3}, "core's_part_of_a_in_HSE06_MHz": 6.28, "axial_b_MHz": {"HSE06": -7.38, "DD-PBE0": -7.86, "r²SCAN": -16.4, "PBEsol": -21.7}, "principal_values_in_HSE06_MHz": [-24.7, -2.6, -2.55], "axis_of_b_in_HSE06": "-0.65 0.74 -0.19", "quadrupole_coupling_eQVzz/h_MHz": {"HSE06": 2.92, "DD-PBE0": 2.87, "r²SCAN": 1.9, "PBEsol": 1.11}, "η_in_HSE06": 0.49}, {"nucleus": "¹⁷O", "count": 1, "place_Å": "1.43 -3.82 -1.91", "from_the_nearest_atom_with_the_most_spin_Å": 2.73, "neighbours": "4 In at 2.17 to 2.26 Å", "spin_on_each_atom": {"HSE06": 0.047, "DD-PBE0": 0.048, "r²SCAN": 0.054, "PBEsol": 0.057}, "spin_in_its_sphere_in_HSE06": {"s": 0.001, "p": 0.044}, "isotropic_a_MHz": {"HSE06": -4.86, "DD-PBE0": -4.46, "r²SCAN": -5.1, "PBEsol": -0.23}, "core's_part_of_a_in_HSE06_MHz": 7.35, "axial_b_MHz": {"HSE06": -8.82, "DD-PBE0": -8.96, "r²SCAN": -9.77, "PBEsol": -9.58}, "principal_values_in_HSE06_MHz": [-22.5, 4.07, 3.86], "axis_of_b_in_HSE06": "-0.03 1.00 -0.05", "quadrupole_coupling_eQVzz/h_MHz": {"HSE06": 2.01, "DD-PBE0": 2.0, "r²SCAN": 1.87, "PBEsol": 1.68}, "η_in_HSE06": 0.74}, {"nucleus": "¹¹⁵In", "count": 1, "place_Å": "2.54 -5.41 -2.88", "from_the_nearest_atom_with_the_most_spin_Å": 4.71, "neighbours": "6 O at 2.13 to 2.23 Å", "spin_on_each_atom": {"HSE06": 0.0, "DD-PBE0": 0.0, "r²SCAN": 0.0, "PBEsol": 0.0}, "spin_in_its_sphere_in_HSE06": {"s": -0.001, "d": 0.001}, "isotropic_a_MHz": {"HSE06": -19.5, "DD-PBE0": -19.4, "r²SCAN": -26.3, "PBEsol": -24.8}, "axial_b_MHz": {"HSE06": 0.99, "DD-PBE0": 1.03, "r²SCAN": 1.03, "PBEsol": 1.08}, "principal_values_in_HSE06_MHz": [-20.6, -20.4, -17.5], "axis_of_b_in_HSE06": "-0.48 0.76 0.43", "quadrupole_coupling_eQVzz/h_MHz": {"HSE06": -100, "DD-PBE0": -100, "r²SCAN": -95.5, "PBEsol": -97.1}, "η_in_HSE06": 0.73}, {"nucleus": "¹¹⁵In", "count": 1, "place_Å": "-2.12 2.43 -0.34", "from_the_nearest_atom_with_the_most_spin_Å": 4.91, "neighbours": "6 O at 2.09 to 2.28 Å", "spin_on_each_atom": {"HSE06": 0.0, "DD-PBE0": 0.0, "r²SCAN": -0.001, "PBEsol": -0.001}, "spin_in_its_sphere_in_HSE06": {"s": -0.001}, "isotropic_a_MHz": {"HSE06": -20.0, "DD-PBE0": -20.4, "r²SCAN": -42.8, "PBEsol": -45.7}, "axial_b_MHz": {"HSE06": 0.57, "DD-PBE0": 0.62, "r²SCAN": 0.95, "PBEsol": 1.18}, "principal_values_in_HSE06_MHz": [-20.6, -20.6, -18.9], "axis_of_b_in_HSE06": "-0.56 0.59 0.58", "quadrupole_coupling_eQVzz/h_MHz": {"HSE06": -139, "DD-PBE0": -139, "r²SCAN": -129, "PBEsol": -132}, "η_in_HSE06": 0.86}], "agreement_between_methods": {"about": "Each is against HSE06. The overlap is 1 − Σ|s − s′|/Σ(|s| + |s′|) over all atoms, and is 1 where their spins are the same. The counts and the mean are over the shells above that have a principal value of 5 MHz or more in HSE06, and the mean is of the changes' sizes, in the principal value whose axis lies nearest to that of HSE06's largest. DD-PBE0 has nearly HSE06's share of exact exchange in this host, so their agreement is little test.", "DD-PBE0": {"overlap_of_the_atoms'_spins": 0.99, "shells_with_the_same_sign_of_a": "8 of 8", "same_strongest_shell": true, "mean_change_in_the_largest_principal_value_percent": 1}, "r²SCAN": {"overlap_of_the_atoms'_spins": 0.88, "shells_with_the_same_sign_of_a": "8 of 8", "same_strongest_shell": true, "mean_change_in_the_largest_principal_value_percent": 35}, "PBEsol": {"overlap_of_the_atoms'_spins": 0.71, "shells_with_the_same_sign_of_a": "8 of 8", "same_strongest_shell": true, "mean_change_in_the_largest_principal_value_percent": 45}}, "host_crystal": {"space_group": "Ia-3", "primitive_cell_Å": ["5.0785 5.0785 5.0785", "5.0785 -5.0785 -5.0785", "-5.0785 5.0785 -5.0785"], "supercell_matrix": [[-1, 1, 0], [-1, -1, -2], [-1, -2, -1]], "nearest_image_Å": 14.4}, "run_times": ["a rough start in PBEsol or PBEsol+U, an HSE06 relaxation, and the couplings in HSE06 and then in the three other methods, in VASP (159 atoms): 6,253 s on 32 vCPUs (AMD EPYC)."]}